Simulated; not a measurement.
{"formula": "Y2Cu16Zn", "space_group": "R3m", "property": "orbital make-up of the electronic states", "method": {"name": "r²SCAN, with Löwdin's projections of the states", "program": "our DFT code", "known_error": "In our tests on 61 crystals, our DFT code and VASP agreed within 0.05 eV on a centre and 1 point on a share nine times in ten, but another choice of orbitals often changes a share by 10 to 60% of itself, and typically moves a centre by 0.1 eV, or by 0.3 for an early metal's d and 0.7 for a metal's p."}, "notes": ["Our DFT code projects the states on free atoms' orbitals, made orthogonal by Löwdin's method, and our own script averages over energy, so counts and shares are approximate.", "A shell's centre is the mean energy of the middle 80% of its filled states, over all its element's atoms, and its marks are the means around their 10% and 90% points. Its count includes its share of the bonds, so a formally empty shell has one too.", "In our tests against measurement (in arXiv:1505.05245 and arXiv:2007.11150), r²SCAN put the d states of Zn and Cd 1.6 to 3.2 eV too high.", "Energies are from the Fermi level, and states are counted down to −12 eV, or −17 for Y 4d and Zn 3d. A shell may have gaps between its marks, so its centre is a mean and needn't be a level. Weight in a distant band can pull a mark far out, and the centre too.", "Densities of states are of both spins, and are converged to about 5%, except beside narrow peaks and in dips. Those at the Fermi level are averaged over about 0.1 eV, so beside a steep edge they take in its tail.", "The d shell of Y is wide enough to take in part of the neighbours' states, so its weight in the filled states and at the Fermi level can be too high."], "caution": "Some of these results are doubtful; see the notes after them.", "values": {"filled_shells": {"Y 4d": {"electrons_per_atom": 2.2, "centre_eV": -2.83, "lower_mark_eV": -5.7, "upper_mark_eV": -0.3}, "Cu 3d": {"electrons_per_atom": 9.8, "centre_eV": -3.18, "lower_mark_eV": -4.5, "upper_mark_eV": -2.0}, "Zn 3d": {"electrons_per_atom": 10.0, "centre_eV": -7.66, "lower_mark_eV": -7.7, "upper_mark_eV": -7.2}}, "states_at_the_fermi_level_per_eV_per_atom": 0.44, "mean_states_per_eV_per_atom_in_ranges_from_the_fermi_level": {"−1.5 to 0 eV": 0.37, "−0.3 to 0 eV": 0.43, "0 to 0.3 eV": 0.5, "0 to 1.5 eV": 0.43}, "shares_at_the_fermi_level_percent": {"Y 4d": 24, "Cu 3d": 23, "the rest": 52}, "states_at_the_fermi_level_per_eV_per_atom_of_its_element": {"Y 4d": 1.01, "Cu 3d": 0.12, "Zn 3d": 0.009}}, "structure": {"cell": {"a": 8.467, "c": 12.41}, "sites": [["Y", "3a", 0, 0, 0], ["Y", "3a", 0, 0, 0.311], ["Cu", "3a", 0, 0, 0.5535], ["Cu", "9b", 0.1663, 0.8337, 0.4852], ["Cu", "9b", 0.1673, 0.8327, 0.1398], ["Cu", "9b", 0.1669, 0.8331, 0.8315], ["Cu", "18c", 0, 0.2959, 0.6515], ["Zn", "3a", 0, 0, 0.7502]], "relaxed_in": "r²SCAN", "starting_structure": "a calculated one from the Alexandria database"}, "ground_state": {"method": "r²SCAN", "program": "our DFT code", "energy_above_hull_meV_per_atom": 10, "magnetic_order": "none"}, "notes_on_the_results": {"notes": ["Within 1.5 eV of the Fermi level the density of states, per eV and atom and averaged over about 0.1 eV, is highest (0.56) at +0.30 eV. Within 1.5 eV of the Fermi level it is lowest (0.29) at −0.40 eV.", "The rest of the states lies in shells that aren't named, such as most elements' outer s, or in no orbital, as between the atoms. At the Fermi level it is so large that the named shells are a poor description. Most metals' empty p shells aren't projected on, so their neighbours' counts and shares take in part of that weight."]}, "run_times": {"this_property": ["Our DFT code, r²SCAN single point with density of states (19 atoms, 6×6×6 k-mesh, 11×11×11 k-mesh for the density of states): 3.1 min on 16 vCPUs (Intel Xeon)."]}}